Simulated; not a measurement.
{"formula": "Cr2MnGaN", "space_group": "Pmm2", "property": "altermagnetism and spin splitting", "method": {"name": "r²SCAN", "program": "dft", "known_error": "Its classing of a given order agreed with a second analysis for all 137 antiferromagnets in our tests, so it is as sure as the calculated order and structure."}, "notes": ["The remaining notes are on the crystal's structure and ground state.", "A non-collinear magnetic order, of which none was calculated, may be lower.", "r²SCAN can give a metal moments that are too large, or that the real one lacks, and can choose the wrong order.", "r²SCAN puts the magnetic metals Cr, Fe and Co too low in energy beside many of their compounds, so this crystal's energy above the hull may be too high."], "structure": {"cell": {"a": 3.953, "b": 4.005, "c": 3.957}, "sites": [["Cr", "1a", 0, 0, 0], ["Cr", "1b", 0, 0.5, 0.4509], ["Mn", "1c", 0.5, 0, 0.537], ["Ga", "1d", 0.5, 0.5, 0.9971], ["N", "1a", 0, 0, 0.5014]], "relaxed_in": "r²SCAN", "starting_structure": "a calculated one from the Alexandria database"}, "values": {"is_altermagnet": false, "largest_spin_moment_within_a_sphere_μB": 3.12}, "ground_state": {"method": "r²SCAN", "program": "dft", "energy_above_hull_meV_per_atom": 73, "magnetic_order": "antiferromagnetic"}, "notes_on_the_results": {"notes": ["In the calculated order, spins are opposed in all of the Cr1–Cr2 pairs at 2.68 Å and in all of the Cr1–Mn pairs at 2.70 Å. An element's sites are numbered as they come in the structure. The real crystal's pattern can be another.", "It isn't an altermagnet, since a translation takes one spin's atoms to the other's, which makes the two spins' bands the same at every k-point. None of the orders that were searched is one.", "The remaining notes are on the crystal's structure and ground state.", "The crystal's relaxation began in space group P4/mmm with 5 atoms in the primitive cell, and didn't keep that symmetry."]}}